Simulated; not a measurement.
{"formula": "Zr2NiP", "space_group": "P2_1/m", "property": "surface energy and work function", "of": {"face": "(1 0 0)", "termination": "P, with Zr at 0.38 Å beneath it as cut"}, "method": {"name": "r²SCAN on a slab", "program": "dft", "known_error": "In our r²SCAN tests, work functions were 0.2 eV too low on average and up to 0.7 (37 faces of 16 crystals), and five elements' mean surface energies within 21% of measurement; compounds' are untested."}, "notes": ["The slab has no spin, so any moment that Ni would take up at the face is left out.", "The surface stress is rough: in our test on one face of a metal, it went from 0.8 to 1.9 N/m with the mesh and the thickness.", "The cut breaks 22.1 Zr–P (2.73 to 2.76 Å), 14.8 Zr–Zr (3.34 to 3.37 Å) and 7.4 Zr–Ni (2.82 Å) bonds per nm², for the two new faces together.", "The slab is bare and stoichiometric. A learned potential (PET-OMat) chose its cut and starting positions, from which r²SCAN relaxed it. A reconstruction may have been missed, and no other thickness was tried."], "structure": {"cell": {"a": 5.246, "b": 3.629, "c": 7.472, "beta": 110.1}, "sites": [["Zr", "2e", 0.2152, 0.25, 0.4245], ["Zr", "2e", 0.7203, 0.25, 0.9309], ["Ni", "2e", 0.1487, 0.25, 0.7914], ["P", "2e", 0.6436, 0.25, 0.2889]], "relaxed_in": "r²SCAN", "starting_structure": "a calculated one from the Materials Project", "slab": {"atoms": 24, "thickness_A": 14.8, "surface_cell": {"a": 3.63, "b": 7.47, "gamma": 90.0}}}, "values": {"surface_energy_J_per_m2": 2.02, "work_function_eV": 4.06, "tensile_surface_stress_averaged_over_directions_N_per_m": 0.0, "outer_atoms_move_out_from_slab_middle_A": {"P": -0.11}}, "ground_state": {"method": "r²SCAN", "program": "dft", "energy_above_hull_meV_per_atom": 0, "magnetic_order": "none"}, "run_times": {"this_property": ["The learned potential PET-OMat, first guess at the structure, which DFT may not use (8 atoms): 9 s on 4 vCPUs (AMD EPYC).", "The learned potential PET-OMat, screening and relaxations of candidate slabs, 3 runs (at most 112 atoms): from 24 s (1 face) to 90 s (13 faces) on 16 vCPUs (Intel Xeon), summing to 2.7 min.", "r²SCAN relaxation in a fixed cell, 4 runs (cell with vacuum): from 21 s (16 atoms, 70 k-points, 6 steps) to 34 s (24 atoms, 50 k-points, 6 steps) on 16 vCPUs (AMD EPYC), summing to 2.0 min.", "r²SCAN single point, 7 runs: from 19 s (8 atoms, 1,680 k-points) to 65 s (24 atoms, 120 k-points, cell with vacuum) on 16 vCPUs, summing to 3.5 min.", "Together these used 2.2 vCPU-hours.", "These runs were for 4 cuts of its faces together."]}}